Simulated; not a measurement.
{"formula": "Cs3Bi2F9", "space_group": "P321", "property": "refractive index and optical absorption", "method": {"name": "r²SCAN with spin–orbit coupling, by independent particles, with the shift that would give HSE06's gap without the coupling, and without excitons, local fields or phonons", "program": "dft", "known_error": "In our tests it missed 15 measured gaps of compounds of Tl, Pb or Bi by 0.4 eV on average, mostly too low, and eight refractive indices were 4% too high."}, "notes": ["Each transition is smeared by 0.1 eV, which limits how well an onset is placed.", "The remaining notes are on the crystal's structure and ground state.", "Without spin–orbit coupling, the gap in r²SCAN of a compound of Pb, Bi or Po can be far wider than the real one, as it is in PbTe and Bi₂Te₃.", "With spin–orbit coupling a gap in r²SCAN is usually too narrow, so it needn't be nearer the real one than the gap without."], "values": {"refractive_index_at_long_wavelengths": 1.55, "electronic_permittivity": 2.41, "refractive_index_at_589_nm": 1.57, "refractive_index_at_589_nm_by_polarisation": {"across c": 1.58, "along c": 1.56}, "birefringence_at_long_wavelengths": 0.016, "birefringence_at_589_nm": 0.019, "abbe_number": 34, "onset_of_direct_absorption_at_1_per_μm_eV": 4.73, "onset_above_band_gap_eV": 0.04, "onset_of_direct_absorption_at_10_per_μm_eV": 5.25, "direct_absorption_at_589_nm_per_μm": 0, "efficiency_of_an_ideal_solar_cell_0.5_μm_thick_by_direct_absorption_percent": 0.0}, "structure": {"cell": {"a": 7.107, "c": 8.028}, "sites": [["Cs", "1a", 0, 0, 0], ["Cs", "2d", "1/3", "2/3", 0.3727], ["Bi", "2d", "1/3", "2/3", 0.8653], ["F", "3e", 0.4095, 0, 0], ["F", "6g", 0.124, 0.7148, 0.7021]], "relaxed_in": "r²SCAN", "starting_structure": "a calculated one, made by putting other elements into a structure from the Materials Project or the Crystallography Open Database and relaxing it with the learned potential PET-OMat"}, "ground_state": {"method": "r²SCAN", "program": "dft", "energy_above_hull_meV_per_atom": 37, "magnetic_order": "none"}, "notes_on_the_results": {"notes": ["Every transition is moved up by 0.77 eV, which without the coupling would make the least direct gap 5.95 eV, as in HSE06. The coupling narrows r²SCAN's least direct gap by 1.22 eV, to 3.96 eV, which the shift makes 4.73 eV. It narrows r²SCAN's band gap by 1.15 eV, and the same change turns the 5.84 eV in HSE06 into 4.69 eV.", "Up to 12 eV, the mean ε₂, smoothed by 0.1 eV, has peaks of 1.1 at 5.7 eV, 2.3 at 7.9 eV, 2.0 at 9.4 eV and 1.2 at 11.5 eV.", "Without the coupling, by the same functional and shift, absorption would reach 1 per μm at 5.95 eV, which is 0.11 eV above its band gap of 5.84 eV; the index at 589 nm would be 1.56; the Abbe number would be 41.8; a film's efficiency would be 0.0%."]}, "run_times": {"this_property": ["r²SCAN single point (14 atoms, 36 k-points): 12 s on 4 vCPUs (Intel Xeon).", "HSE06 single point with band energies (14 atoms, 18 k-points, bands at 2 k-points): 17 s on 16 vCPUs (AMD EPYC).", "r²SCAN+SOC single point with band energies (14 atoms, 36 k-points, with a search for the band edges over many further k-points): 19 s on 16 vCPUs (AMD EPYC).", "r²SCAN+SOC single point with independent-particle optics (14 atoms, 4×4×4 k-mesh, 16×16×16 k-mesh for the optics, 250 bands): 14 min on 16 vCPUs (AMD EPYC).", "r²SCAN single point with independent-particle optics (14 atoms, 4×4×4 k-mesh, 16×16×16 k-mesh for the optics, 125 bands): 2.2 min on 16 vCPUs (AMD EPYC).", "r²SCAN single point with independent-particle optics (14 atoms, 4×4×4 k-mesh, 125 bands, k·p interpolation between the k-points): 50 s on 4 vCPUs (Intel Xeon).", "Together these used 4.5 vCPU-hours."]}}